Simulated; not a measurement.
{"formula": "SrAgP", "space_group": "P6_3/mmc", "property": "point defect", "of": {"defect": "Li on Sr's site"}, "method": {"name": "r²SCAN supercell at one k-point, searched from several starting structures in PBEsol, corrected for its size, and set against HSE06's band edges", "program": "VASP 6.6.1, with our DFT code for the band edges and the permittivity, and pydefect 0.10.1 for the correction", "known_error": "Twenty-four acceptors' levels were 0.26 eV from measured ones on average, and mostly too deep; formation energies were 0.5 eV off for Schottky and Frenkel pairs, nearly all in halides, and a like calculation of neutral oxygen vacancies was 0.8 eV off."}, "notes": ["Charges from +1 to −1 were calculated, in a supercell of 48 atoms whose images lie 11.3 Å apart. There, at one mean-value k-point, away from Γ, VASP relaxed eight defect structures with PBEsol, and then, with r²SCAN, the best at each charge that the defect held. A relaxation stops, often at its first step in the second functional, once it is predicted to gain under 4 meV more in the first or 8 meV in the second, and that gain is counted. One that runs out of steps may have up to 50 meV left. The size correction (after Kumagai and Oba) uses a static permittivity of 20 to 24 by axis.", "Only the nearest neighbours are listed, so longer bonds may be left out."], "values": {"host_band_gap_eV": 0.89, "stable_charges": [0, -1], "transition_levels": [{"charges": "0/-1", "above_valence_band_eV": 0.01, "below_conduction_band_eV": 0.88, "kind": "shallow acceptor"}], "formation_energy_with_fermi_level_at_valence_band_top_eV": {"0": 0.62, "-1": 0.63}, "formation_energy_with_fermi_level_in_mid_gap_eV": 0.18, "growth_for_these_energies": {"favours_the_defect": "most", "chemical_potentials_from_elements_at_0_K_eV": {"Li": -1.06, "Sr": -2.44}, "in_equilibrium_with": ["elemental Ag", "solid SrP₃ from the Materials Project", "solid Li₂SrAg₂P₂ (structure by analogy)"]}}, "structure": {"cell": {"a": 4.407, "c": 8.321}, "sites": [["Sr", "2a", 0, 0, 0], ["Ag", "2c", "1/3", "2/3", 0.25], ["P", "2d", "1/3", "2/3", 0.75]], "relaxed_in": "r²SCAN", "starting_structure": "a measured one from the Crystallography Open Database"}, "ground_state": {"method": "r²SCAN", "program": "our DFT code", "energy_above_hull_meV_per_atom": 0, "magnetic_order": "none"}, "notes_on_the_results": {"notes": ["Aligned by the mean electrostatic potential, HSE06's valence-band top lies 0.28 eV below r²SCAN's, and its conduction-band bottom 0.03 eV above r²SCAN's, whose gap is 0.58 eV with the supercell's settings. Unless it is said below, a deep level stays put while those edges move, so its depth changes by that edge's shift.", "The level (0/−1) is shallow: no deeper state of its hole was found by a search that began in PBEsol, and a hydrogen-like model with a calculated band mass of 0.2 free-electron masses binds it by under 0.01 eV.", "At a charge of −1, it has 6 Ag at 3.15 to 3.22 Å, 6 P at 3.29 to 3.36 Å and 8 Sr at 4.11 to 4.42 Å, where Sr had 6 Ag at 3.29 Å, 6 P at 3.29 Å and 8 Sr at 4.16 to 4.41 Å.", "With the Fermi level less than 0.26 eV below the conduction-band bottom its energy is below zero, so it would form until it had pushed the Fermi level back.", "The remaining notes are on the crystal's structure and ground state.", "At its size, the gap in r²SCAN is typically 20 to 40% too narrow, by our tests, and can be under half the real one."]}, "run_times": {"this_property": ["Our DFT code, r²SCAN single point (6 atoms, 75 k-points): 5 s on 4 vCPUs (AMD EPYC).", "Our DFT code, HSE06 single point with band energies (6 atoms, 144 k-points, bands at 1 k-point): 20 s on 16 vCPUs (AMD EPYC).", "Our DFT code, r²SCAN single point with band energies (6 atoms, 196 k-points, bands at 4 k-points): 8 s on 4 vCPUs (AMD EPYC).", "Our DFT code, r²SCAN DFPT Γ-point phonons, permittivity and Born charges with their ground state (6 atoms, 405 k-points, further k-points of its own for the field's response): 49 s on 16 vCPUs (AMD EPYC).", "pydefect, finite-size charge corrections, 7 runs: 2 to 3 s each on 4 vCPUs (AMD EPYC), summing to 17 s.", "Its runs, timed or not, include those on the perfect crystal, and any on an element, but not those behind its hull of competing phases."]}}